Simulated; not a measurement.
{"formula": "Y3Ag3SnS8", "space_group": "R-3m", "property": "Seebeck coefficient against doping and temperature", "of": {"carriers": "holes"}, "method": {"name": "Boltzmann equation at a constant relaxation time, on HSE06's bands with spin–orbit coupling, as our own script fitted them to its levels and r²SCAN's", "program": "The DFT code and BoltzTraP2 26.3.1", "known_error": "In our tests on 16 doped crystals with gaps under 1 eV in r²SCAN, it missed 66 measured coefficients by 20 μV/K in the median, and nine in ten by under 70."}, "notes": ["BoltzTraP2 interpolated the bands from 257 k-points that symmetry leaves distinct, and misses further points near the edges by about 1 meV.", "Each mass is that of one parabolic band with as many holes and the same conductivity or Seebeck coefficient. Those are of the holes alone, and count the undoped crystal's own among them.", "The values without an axis are for grains of all orientations side by side.", "While one sign of carrier conducts, the coefficient depends on how the relaxation time changes with energy, and not on its length. The second set of values has scattering in proportion to the density of states, which in doped crystals missed measurements by more, nearly always falling short, and sometimes had the wrong sign.", "The highest power factor is sought among the dopings of 10¹⁷ to 10²¹ per cm³ that give the coefficient the carriers' own sign, and leave the Fermi level within 0.5 eV of the gap.", "Doping only moves the Fermi level in the static crystal's bands, which is crude at 10²¹ per cm³. Phonon drag and polarons are left out, and whether the crystal can be so doped or so heated isn't calculated.", "The remaining notes are on the crystal's structure and ground state.", "r²SCAN puts Cu's and Ag's filled d levels too high, so such a compound's gap is typically 0.6 to 1.1 eV too narrow, and can close."], "caution": "Some of these results are doubtful; see the notes after them.", "structure": {"cell": {"a": 7.89, "c": 18.86}, "sites": [["Ag", "9d", 0.5, 0, 0.5], ["Y", "9e", 0.5, 0, 0], ["Sn", "3a", 0, 0, 0], ["S", "6c", 0, 0, 0.2554], ["S", "18h", 0.1564, 0.8436, 0.0779]], "relaxed_in": "r²SCAN", "starting_structure": "a calculated one from the Alexandria database"}, "values": {"net_doping_per_cm3": [1e+18, 1e+19, 1e+20, 1e+21], "seebeck_coefficient_microvolt_per_K": {"300 K": [590, 393, 207, 37], "600 K": [665, 467, 270, 85], "900 K": [642, 508, 311, 126]}, "seebeck_coefficient_with_scattering_by_density_of_states_microvolt_per_K": {"300 K": [520, 326, 165, 22], "600 K": [632, 435, 243, 46], "900 K": [410, 468, 274, 72]}, "seebeck_coefficient_by_axis_microvolt_per_K": {"a": {"300 K": [591, 395, 209, 38], "600 K": [667, 469, 272, 87], "900 K": [612, 511, 315, 131]}, "c": {"300 K": [587, 390, 205, 36], "600 K": [662, 464, 267, 80], "900 K": [694, 504, 306, 119]}}, "conductivity_over_relaxation_time_1e18_per_ohm_m_s": {"300 K": [0.046, 0.46, 4.5, 43], "600 K": [0.044, 0.44, 4.4, 40], "900 K": [0.043, 0.41, 4.0, 36]}, "conductivity_over_relaxation_time_by_axis_1e18_per_ohm_m_s": {"a": {"300 K": [0.041, 0.41, 4.1, 39], "600 K": [0.04, 0.4, 4.0, 37], "900 K": [0.041, 0.37, 3.7, 33]}, "c": {"300 K": [0.056, 0.56, 5.5, 50], "600 K": [0.053, 0.53, 5.2, 46], "900 K": [0.049, 0.47, 4.7, 40]}}, "undoped_seebeck_coefficient_microvolt_per_K": {"600 K": -122, "900 K": -85}, "undoped_seebeck_coefficient_with_scattering_by_density_of_states_microvolt_per_K": {"600 K": -730, "900 K": -490}, "undoped_seebeck_coefficient_by_axis_microvolt_per_K": {"a": {"600 K": -350, "900 K": -249}, "c": {"600 K": 815, "900 K": 655}}, "undoped_conductivity_over_relaxation_time_1e18_per_ohm_m_s": {"600 K": 0.00032, "900 K": 0.017}, "undoped_conductivity_over_relaxation_time_by_axis_1e18_per_ohm_m_s": {"a": {"600 K": 0.00038, "900 K": 0.021}, "c": {"600 K": 0.00019, "900 K": 0.0094}}, "undoped_carriers_of_each_sign_per_cm3": {"600 K": 2900000000000000.0, "900 K": 1.7e+17}, "fermi_level_below_the_valence_band_top_eV": {"300 K": [-0.11, -0.05, 0.02, 0.19], "600 K": [-0.27, -0.15, -0.03, 0.17], "900 K": [-0.46, -0.28, -0.1, 0.14]}, "conductivity_mass_in_electron_masses": {"300 K": [0.61, 0.61, 0.62, 0.66], "600 K": [0.64, 0.64, 0.64, 0.71], "900 K": [0.69, 0.69, 0.7, 0.79]}, "seebeck_mass_in_electron_masses": {"300 K": [2.1, 2.1, 2.2, 1.2], "600 K": [1.9, 1.9, 1.9, 1.5], "900 K": [1.7, 1.7, 1.7, 1.6]}, "highest_power_factor_over_relaxation_time_1e10_W_per_m_K2_s": {"300 K": 22, "600 K": 41, "900 K": 60}, "doping_at_that_power_factor_per_cm3": {"300 K": 2e+20, "600 K": 3e+20, "900 K": 6e+20}, "seebeck_coefficient_at_that_power_factor_microvolt_per_K": {"300 K": 150, "600 K": 170, "900 K": 168}, "gap_of_these_bands_eV": 1.05}, "ground_state": {"method": "r²SCAN", "program": "dft", "energy_above_hull_meV_per_atom": 43, "magnetic_order": "none"}, "notes_on_the_results": {"notes": ["The bands are r²SCAN's, corrected by a fit to HSE06's own levels at 34 k-points. Near the edges the fit misses a point that is left out of it by about 4 meV, on average.", "The bands have a gap of 1.05 eV, against a gap of 0.44 eV in r²SCAN with spin–orbit coupling.", "Within 0.3 eV of their top, the valence bands have maxima at the zone-boundary point k = (0.5, 0, 0.5) (3 valleys), at the zone-boundary point k = (0, 0, 1.5) (one valley, 0.20 eV lower), at the zone-boundary point k = (0, 0, 1.5) (one valley, 0.24 eV lower) and at the zone-boundary point k = (0.5, 0, 0.5) (3 valleys, 0.25 eV lower). Here k is in the reciprocal axes of the conventional cell. Valleys with a barrier of under 15 meV between them count as one.", "The undoped crystal's own electrons and holes change the coefficient by 10 μV/K or more up to 10¹⁸ per cm³ at 900 K, and the second set's often at heavier doping and lower temperature too. Those values hang on the gap, and on giving electrons and holes the same relaxation time.", "The undoped values hang on the gap, and the coefficient above all on the assumption that electrons and holes have the same relaxation time. At 600 K they hold only for a perfect crystal, since a real one's defects can outnumber so few carriers. At 600 K the coefficient can be tens of μV/K off, since the sums count no state over 18 kT from the Fermi level. At 300 K the gap is too wide for the sums to give them."]}, "run_times": {"this_property": ["r²SCAN+SOC single point with band energies, 8 runs (15 atoms, 4×4×4 k-mesh): from 16 s (bands at 4 k-points) to 92 s (bands at 80 k-points) on 16 vCPUs, summing to 5.2 min.", "Gaussian-process model of a hybrid's correction to the bands, 3 runs: 1 to 2 s each on 4 vCPUs (Intel Xeon), summing to 4 s.", "HSE06+SOC single point with band energies, 3 runs (15 atoms, 16 k-points, light settings): from 3.0 min (bands at 9 k-points) to 4.3 min (bands at 12 k-points) on 32 vCPUs (Intel Xeon), summing to 11 min.", "BoltzTraP2, band interpolation and Boltzmann transport (15 atoms, 8 bands, 257 irreducible k-points): 3 s on 4 vCPUs (Intel Xeon).", "BoltzTraP2, band interpolation and search for valleys (15 atoms, 8 bands, 257 irreducible k-points): 2 s on 4 vCPUs (Intel Xeon).", "Together these used 7.4 vCPU-hours."]}}